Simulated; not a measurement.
{"formula": "SrCu2Sb2", "space_group": "C2/m", "property": "orbital make-up of the electronic states", "method": {"name": "r²SCAN, with Löwdin's projections of the states", "program": "our DFT code", "known_error": "In our tests on 61 crystals, our DFT code and VASP agreed within 0.05 eV on a centre and 1 point on a share nine times in ten, but another choice of orbitals often changes a share by 10 to 60% of itself, and typically moves a centre by 0.1 eV, or by 0.3 for an early metal's d and 0.7 for a metal's p."}, "notes": ["Our DFT code projects the states on free atoms' orbitals, made orthogonal by Löwdin's method, and our own script averages over energy, so counts and shares are approximate.", "A shell's centre is the mean energy of the middle 80% of its filled states, over all its element's atoms, and its marks are the means around their 10% and 90% points. Its count includes its share of the bonds, so a formally empty shell has one too.", "Energies are from the Fermi level, and states are counted down to −12 eV, or −17 for Sb 5s and Sb 5p. A shell may have gaps between its marks, so its centre is a mean and needn't be a level. Weight in a distant band can pull a mark far out, and the centre too.", "Densities of states are of both spins, and are converged to about 5%, except beside narrow peaks and in dips. Those at the Fermi level are averaged over about 0.1 eV, so beside a steep edge they take in its tail.", "The rest of the states lies in shells that aren't named, such as most elements' outer s, or in no orbital, as between the atoms. Most metals' empty p shells aren't projected on, so their neighbours' counts and shares take in part of that weight.", "The empty d shell of Sr is projected on for the shares, and not for the counts.", "The d shell of Sr is wide enough to take in part of the neighbours' states, so its weight at the Fermi level can be too high.", "These states are calculated without spin–orbit coupling, which would split Sb 5p."], "caution": "The crystal's structure or ground state is in some doubt; see the notes after the results.", "values": {"filled_shells": {"Cu 3d": {"electrons_per_atom": 9.8, "centre_eV": -3.29, "lower_mark_eV": -4.2, "upper_mark_eV": -2.3}, "Sb 5s": {"electrons_per_atom": 1.7, "centre_eV": -9.87, "lower_mark_eV": -11.3, "upper_mark_eV": -4.6}, "Sb 5p": {"electrons_per_atom": 4.1, "centre_eV": -3.35, "lower_mark_eV": -5.8, "upper_mark_eV": -0.9}}, "states_at_the_fermi_level_per_eV_per_atom": 0.15, "mean_states_per_eV_per_atom_in_ranges_from_the_fermi_level": {"−1.5 to 0 eV": 0.38, "−0.3 to 0 eV": 0.18, "0 to 0.3 eV": 0.15, "0 to 1.5 eV": 0.25}, "shares_at_the_fermi_level_percent": {"Sb 5p": 55, "Cu 3d": 13, "Sr 4d": 13, "Sb 5s": 8, "the rest": 11}, "states_at_the_fermi_level_per_eV_per_atom_of_its_element": {"Sr 4d": 0.098, "Cu 3d": 0.05, "Sb 5s": 0.033, "Sb 5p": 0.21}}, "structure": {"cell": {"a": 6.507, "b": 6.418, "c": 6.235, "beta": 119.33}, "sites": [["Sr", "2a", 0, 0, 0], ["Cu", "4h", 0, 0.1947, 0.5], ["Sb", "4i", 0.4115, 0, 0.7276]], "relaxed_in": "r²SCAN", "starting_structure": "a calculated one from the Alexandria database"}, "ground_state": {"method": "r²SCAN", "program": "our DFT code", "energy_above_hull_meV_per_atom": 7, "magnetic_order": "none"}, "notes_on_the_results": {"notes": ["Within 1.5 eV of the Fermi level the density of states, per eV and atom and averaged over about 0.1 eV, is highest (0.53) at −1.45 eV. Within 1.5 eV of the Fermi level it is lowest (0.13) at +0.05 eV.", "The remaining notes are on the crystal's structure and ground state.", "The crystal lies 7 meV per atom above another structure of this formula, one from the Materials Project in space group P4/nmm."]}, "run_times": {"this_property": ["Our DFT code, r²SCAN single point with density of states, 2 runs (5 atoms, 448 k-points, 3,072-point k-mesh for the density of states): 18 to 36 s each on 16 vCPUs.", "Of these, the runs added for the analysis of the shells (methods run: r²SCAN) used 4.8 vCPU-minutes.", "Of these, the runs added for the analysis of the Fermi level (methods run: r²SCAN) used 9.6 vCPU-minutes.", "A calculation may also rest on runs that weren't added for it."]}}